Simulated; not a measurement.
{"formula": "WMoSe4", "space_group": "P-6m2", "property": "Raman spectrum", "method": {"name": "harmonic modes at Γ, from force constants by displacements in r²SCAN+rVV10, and Born charges and Raman tensors by perturbation theory in r²SCAN, with Placzek's formula for a powder's areas at 532 nm and 300 K, off resonance", "program": "The DFT code, with our own scripts for the modes, their symmetries and their areas", "known_error": "In our tests on 40 insulators, half of 110 measured Raman lines were met within 1.4%, and nine in ten within 7%; the line of largest area was the one that is measured strongest in 8 of 10 crystals (whose spectra we took from memory), and no efficiency was set against a measured one."}, "notes": ["Strongest means of largest area. Widths aren't calculated, and a narrow line may stand taller.", "Only a few kinds of bond are examined in naming a mode's motion, so it may also stretch others.", "Polar modes are given at their transverse frequencies, with only the Raman area that is scattered within about 15 cm⁻¹ of those. Their longitudinal and oblique waves scatter at other frequencies, and are left out of the lines, the total and the shares.", "The values leave out spin–orbit coupling."], "caution": "Some of these results are doubtful; see the notes after them.", "values": {"lines_allowed_by_symmetry": 7, "strongest_line_cm-1": 253, "strongest_line_percent_of_area": 56, "strongest_line_efficiency_1e-9_per_cm_per_sr": 2500, "total_efficiency_1e-9_per_cm_per_sr": 4400, "lines": [{"frequency_cm-1": 22, "symmetry": "E′", "area_percent_of_strongest": null, "kinetic_energy_and_motion": "Se 55%, W 23%, Mo 22%"}, {"frequency_cm-1": 169, "symmetry": "E″", "area_percent_of_strongest": "<1", "kinetic_energy_and_motion": "Se 100%"}, {"frequency_cm-1": 175, "symmetry": "E″", "area_percent_of_strongest": 2, "kinetic_energy_and_motion": "Se 100%; stretches W–Se"}, {"frequency_cm-1": 245, "symmetry": "A1′", "area_percent_of_strongest": 38, "kinetic_energy_and_motion": "Se 100%; stretches Mo–Se"}, {"frequency_cm-1": 248, "symmetry": "E′", "area_percent_of_strongest": 16, "kinetic_energy_and_motion": "Se 54%, W 46%; stretches W–Se"}, {"frequency_cm-1": 253, "symmetry": "A1′", "area_percent_of_strongest": 100, "kinetic_energy_and_motion": "Se 100%; stretches W–Se"}, {"frequency_cm-1": 287, "symmetry": "E′", "area_percent_of_strongest": 21, "kinetic_energy_and_motion": "Mo 62%, Se 38%; stretches Mo–Se"}], "optical_modes_by_where_symmetry_allows_them": {"Raman": "2A1′ + 2E″", "infrared": "3A2″", "Raman and infrared": "3E′"}, "mean_electronic_permittivity": 12.35}, "structure": {"cell": {"a": 3.305, "c": 13.125}, "sites": [["W", "1a", 0, 0, 0], ["Mo", "1d", "1/3", "2/3", 0.5], ["Se", "2h", "1/3", "2/3", 0.1267], ["Se", "2i", "2/3", "1/3", 0.3737]], "relaxed_in": "r²SCAN+rVV10", "starting_structure": "a calculated one from the Open Quantum Materials Database"}, "ground_state": {"method": "r²SCAN+rVV10", "program": "dft", "energy_above_hull_meV_per_atom": 3, "magnetic_order": "none"}, "notes_on_the_results": {"notes": ["Its lines under 50 cm⁻¹ aren't counted among the strongest, in the shares or in the efficiencies. They lie close to the laser's own line, and their areas go nearly as the inverse square of an unsure frequency. As calculated, and in percent of the strongest line above 50 cm⁻¹, the area is 8 at 22 cm⁻¹.", "In the vibration at 253 cm⁻¹, with the largest move of an atom taken as 0.1 Å, the first-order changes of length include +0.02 Å for Mo–Se (2.53 Å long) and +0.07 Å for W–Se (2.53 Å long).", "With a least direct gap of only 1.32 eV in r²SCAN+rVV10, the Raman strengths are rough, and in our test a gap of 1.2 eV gave ZnO the wrong strongest line. They grow fast as a gap narrows, so any error in the gap shows in them, and a laser of 2.33 eV that is near the real gap, or above it, gives other strengths, by resonance.", "A separate calculation of its harmonic spectrum, by frozen waves, found no imaginary mode at its own wavevectors.", "The remaining notes are on the crystal's structure and ground state.", "The crystal's relaxation began in space group Amm2 with 6 atoms in the primitive cell, and ended within 0.03 Å of the higher symmetry of space group P-6m2.", "At its size, the gap in r²SCAN+rVV10 is typically 20 to 40% too narrow, by our tests, and can be under half the real one."]}, "run_times": {"this_property": ["r²SCAN+rVV10 finite-difference Γ-point phonons with their ground state (6 atoms, 200 k-points): 58 s on 16 vCPUs (AMD EPYC).", "r²SCAN DFPT permittivity and Born charges with their ground state (6 atoms, 200 k-points, further k-points of its own for the field's response): 37 s on 16 vCPUs (AMD EPYC).", "r²SCAN DFPT Raman tensors and χ⁽²⁾ with their ground state (6 atoms, 98 k-points, 363-point k-mesh for the density and further k-points of its own for the field's response): 2.7 min on 16 vCPUs (AMD EPYC).", "Together these used 68 vCPU-minutes."]}}